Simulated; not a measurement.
{"formula": "GaAlCrF6", "space_group": "C2", "property": "relaxed structure and formation energy", "method": {"name": "r²SCAN+U (U = 1 eV on Cr)", "program": "dft", "known_error": "On oxides and halides with a U in our tests, it missed measured formation enthalpies by 0.03 eV per atom and volumes by 1% on average. Its competing phases and elements may have used one too. Put on one zero, their energies agreed within 0.13 meV per atom in nine of ten, but about one magnetic run in fifty ended in another state."}, "notes": ["A learned potential took the relaxation's first steps, and DFT finished it. No distortion of lower symmetry was looked for, except any that an order of spins or orbitals brings, so the crystal may be unstable against one.", "The hull is built from a list of measured and predicted phases of these elements, in the same method. Most of those were relaxed by a learned potential and then loosely by DFT, which in a few left the potential's cell as it was.", "The energies of the metals with a U, and of O₂, F₂ and Cl₂, each have a shift that is fitted to measured formation enthalpies.", "In our tests on fluorides of Cr and Co, the method favoured the metal's higher valence by about 0.2 eV per metal atom, which bears on the energy above the hull.", "A label such as F1 counts that element's sites, in the structure's order.", "Our list of phases has no other structure of this formula, so none was compared.", "In our tests on five chlorides and bromides, the gap in r²SCAN with a U was up to 1.5 eV too narrow. We have tested no fluoride, whose gap may be several eV too narrow.", "r²SCAN+U can choose the wrong magnetic order, or give one to a crystal that really has none."], "caution": "Some of these results are doubtful; see the notes after them.", "values": {"formation_energy_eV_per_atom": -2.918, "energy_above_hull_meV_per_atom": 162, "band_gap_eV": 2.34, "gap_is_direct": false, "least_direct_gap_eV": 2.41, "density_g_per_cm3": 3.24, "volume_Å3_per_atom": 14.98, "magnetic_order": "ferromagnetic", "kind_of_order_is_decided_in_this_method": false, "net_moment_μB_per_formula_unit": 4.0, "dimensions_of_bonding": 3, "is_polar": true, "nearest_neighbours_Å": {"Al–F": 1.79, "Cr–F": 2.0, "Ga–F": 2.34}, "neighbours": {"Ga": "4 F (2 at 2.34 and 2 at 2.74 Å, the nearest two 97° apart) [GaF₄, with angles of 83, 97, 104 and 169°; 2 more F at 2.82 Å]", "Al": "6 F (2 at 1.79, 2 at 1.83 and 2 at 1.84 Å) [AlF₆ octahedron, angles 82 to 96°]", "Cr": "6 F (2 at 2.00, 2 at 2.01 and 2 at 2.41 Å)", "F1": "1 Al at 1.84 Å, 1 Cr at 2.00 Å (Al–F–Cr 102°) and 1 Ga at 2.74 Å", "F2": "1 Al at 1.79 Å, 1 Ga at 2.34 Å and 1 Cr at 2.41 Å", "F3": "1 Al at 1.83 Å and 1 Cr at 2.01 Å (Al–F–Cr 110°)"}, "shortest_distances_of_other_pairs_Å": {"Al–Cr": 2.99, "Ga–Al": 3.88}, "lowest_mixture_of_other_formulas": [{"formula": "AlF3", "space_group": "R-3c", "share_of_atoms": 0.444, "formation_energy_eV_per_atom": -3.886, "structure_is_from": "the Materials Project"}, {"formula": "CrF3", "space_group": "R-3c", "share_of_atoms": 0.444, "formation_energy_eV_per_atom": -3.044, "structure_is_from": "the Materials Project"}, {"formula": "Ga", "share_of_atoms": 0.111}], "energy_above_that_mixture_meV_per_atom": 162}, "structure": {"cell": {"a": 5.582, "b": 8.828, "c": 5.471, "beta": 90.83}, "sites": [["Ga", "2a", 0, 0, 0], ["Al", "2b", 0, 0.3118, 0.5], ["Cr", "2b", 0, 0.6501, 0.5], ["F", "4c", 0.1147, 0.4693, 0.6887], ["F", "4c", 0.1252, 0.176, 0.7085], ["F", "4c", 0.215, 0.8043, 0.6592]], "relaxed_in": "r²SCAN+U (U = 1 eV on Cr)", "before_relaxation": {"source": "a calculated one from the Alexandria database", "space_group": "C2", "cell": {"a": 5.592, "b": 9.066, "c": 5.491, "beta": 90.85}, "sites": [["Ga", "2a", 0, 0, 0], ["Al", "2b", 0, 0.3166, 0.5], ["Cr", "2b", 0, 0.6533, 0.5], ["F", "4c", 0.117, 0.4715, 0.6905], ["F", "4c", 0.1337, 0.1825, 0.7055], ["F", "4c", 0.2151, 0.8085, 0.6678]]}}, "notes_on_the_results": {"notes": ["Another state ties with parallel spins, which are shown by convention.", "The lowest orders that were compared lie within 1 meV per magnetic atom of each other, so in this method the crystal would order only below about 10 K, if at all, unless other pairs of spins couple more strongly.", "Through its 4 F, Ga shares corners with 4 Al and 4 Cr. Through its 6 F, Al shares edges with 3 Cr, and corners with 4 Ga. Through its 6 F, Cr shares edges with 3 Al, and corners with 4 Ga.", "The formation energy is relative to α-Ga, fcc Al, Cr's fitted energy and F₂'s fitted energy.", "The magnetic order is undecided, since the lowest states are too close to rank with confidence.", "The gap depends on the order: in r²SCAN+U and on the same k-points, another state, with opposed spins and no net moment, has a gap that is 0.07 eV wider.", "Occupations of the d shells' natural orbitals, out of 1 for each spin, with U = 1 eV on Cr: Cr, majority 0.99 × 3, 0.96, 0.17 and minority 0.12, 0.06, 0.05, 0.04, 0.03.", "The electrons with a U may settle in several states, and this is the lowest that a search found in this cell.", "The band gap is indirect, from a point near k = (0.12, 0, 0.31) to the zone-boundary point k = (0, 1, 0.5). Both edges of the gap belong to the majority spin. The least direct gap within one spin lies at the zone-boundary point k = (0, 1, 0.5). Here k is in the reciprocal axes of the conventional cell."]}, "run_times": {"relaxation_and_ground_state": ["The learned potential PET-OMat, first guess at the structure, which DFT may not use (9 atoms): 17 s on 4 vCPUs (AMD EPYC).", "r²SCAN+U single point, 12 runs (spin-polarised): from 11 s (9 atoms, 72 k-points) to 45 s (18 atoms, 50 k-points, light settings) on 4 vCPUs (AMD EPYC), summing to 3.8 min.", "r²SCAN+U single point, 2 runs (18 atoms, spin-polarised, light settings): 12 s (48 k-points) and 13 s (54 k-points) on 16 vCPUs (AMD EPYC).", "r²SCAN+U search for the lowest filling of the orbitals, 2 runs (9 atoms, 3×3×3 k-mesh, spin-polarised, light settings): 6 to 8 s each on 4 vCPUs (AMD EPYC).", "r²SCAN+U relaxation, 4 runs (spin-polarised): from 17 s (9 atoms, 300 k-points, 2 steps) to 25 s (18 atoms, 180 k-points, 2 steps) on 16 vCPUs (AMD EPYC), summing to 77 s.", "r²SCAN+U single point with band energies, 2 runs (9 atoms, 360 k-points, spin-polarised): 13 s (bands at 21 k-points) and 25 s (bands at 134 k-points) on 16 vCPUs (AMD EPYC).", "Together these used 54 vCPU-minutes."]}}